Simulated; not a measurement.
{"property": "adsorption energy", "adsorbate": "RuCp2", "adsorbate_name": "bis(cyclopentadienyl)ruthenium", "adsorbate_formula": "C10H10Ru", "surface": "TiN(111), with a full layer of O in the places of the next N", "series": ["Adsorption of compounds of Ru on TiN(111), with a full layer of O in the places of the next N, changing the ligands", "Adsorption of the compounds MCp2 on TiN(111), with a full layer of O in the places of the next N, changing the central atom M", "Adsorption of RuCp2 on TiN(111), changing how the surface is ended"], "definition": "The energy of the slab with one adsorbate, less those of the relaxed clean slab and the free adsorbate, so that a negative one means binding. It has no zero-point, thermal or spin–orbit term.", "method": "Plane-wave PAW DFT, with a dipole correction and Gaussian smearing of 0.2 eV, extrapolated to none. r²SCAN+rVV10 relaxed the slabs at a cutoff of 570 eV with a shifted 2×2 mesh, and their energies are single points with a shifted 3×3 mesh. rev-vdW-DF2 and vdW-DF2 each relaxed the lowest structure and its references again, with no search of its own (so a looser form may be lower in it) and with the slab scaled to its own lattice, at 510 eV (570 for vdW-DF2). The free adsorbate is in a box, at Γ with 0.01 eV of smearing, relaxed from a conformer that the learned potential OrbMol chose. The DFT code's cutoffs are the middle of a smooth edge, and its single points have its search for lower electronic states. The slab's runs have no spin, and that with the adsorbate was tested for a magnetic state.", "slab": "The slab was cut from the bulk crystal, with 7 atomic layers, of which 4 are Ti. The lowest 3 are held at the bulk's places. A held layer of O covers its back. Its cell has 48 Ti, 36 N and 24 O, and one adsorbate on one side, which is 1.08 per nm².", "search": "The learned potential PET-MAD with D3 and another learned potential proposed poses from 240 starts and 48 further moves. DFT took a few steps in 14 trials, and went on to relax 4. The search was for the whole molecule, and didn't look for its reactions, whose products may lie much lower. A further search with PET-MAD, from 80 more starts, let the molecule's ligands slip on its metal, and DFT's trials include its best whole poses. Starts were put in contact, so a barrier may lie between the gas and a structure here.", "known_errors": "This sort of face wasn't checked against measurements. On others r²SCAN+rVV10 mostly bound small adsorbates too strongly, with mean errors of 23% for atoms, radicals and CO on bare metals, 31% for other molecules there and 41% on bare conducting compounds. Against the RPA on its own structures, on Cu, Ru, Mo and TiN, r²SCAN+rVV10 bound molecules more strongly by 0.42 eV on average (44%, in 38 cases), and atoms and radicals by 0.45 eV (12%, in 17). rev-vdW-DF2 did so by 21% and 13%. In 70 random cases, two searches that were at least as thorough as this one differed by over 0.05 eV in five (by up to 1.2 eV, or about 50%), and in a sixth only one of them found a minimum with the molecule whole. So a lower structure is missed in a few per cent or more. In 25 cases, 1.3 to 2 times the area moved the energy by 0.02 eV on average (1%), and 0.19 at most. On ten metallic faces two more held layers moved CO's and O's energies by 0.06 eV on average (2%), and by 0.13 at most.", "notes": ["The full, ordered layer is an idealised ending."], "adsorption_energy_eV": {"r²SCAN+rVV10": -0.73, "rev-vdW-DF2": -0.57, "vdW-DF2": -1.09}, "agreement": "The 3 functionals agree on the sign. They span 0.52 eV, or 71% of r²SCAN+rVV10's value.", "in_r²SCAN+rVV10": {"geometry": {"about": "A bond here is a distance within 0.4 Å of the sum of two covalent radii, or 0.3 Å with H.", "binding": "Its Ru is bonded to 1 Ti of the surface. Within the slab 3 Ti–N bonds opened.", "bonds_to_the_surface": {"adsorbate Ru (which had bonds to 10 C) to surface Ti (which had 3 N and 3 O among its neighbours)": {"ang": [2.83], "bond_index_ICOBI": [0.38]}}, "height_of_its_lowest_C_over_the_outermost_O_ang": 2.66, "its_most_changed_bonds_free_and_adsorbed_ang": {"Ru–C": [[2.177, 2.227], [2.178, 2.227], [2.177, 2.22], [2.177, 2.219]], "C–C": [[1.429, 1.439], [1.429, 1.439], [1.429, 1.42], [1.429, 1.42]]}, "largest_move_in_the_slab_but_for_H_ang": {"Ti": 1.67}, "shortest_distance_to_its_periodic_images_ang": 5.23}, "parts_of_the_energy_eV": {"straining_the_slab": 1.63, "straining_the_adsorbate": 0.29, "between_its_periodic_images_without_the_slab": -0.02, "joining_the_two_in_those_shapes": -2.63}, "rVV10's_term_within_the_whole_eV": -0.49, "bader_charges_e": {"net_on_the_adsorbate's_atoms": 0.24, "at_its_closest_bonds_before_and_after": {"adsorbate Ru (which had bonds to 10 C)": [0.67, 0.52], "surface Ti (which had 3 N and 3 O among its neighbours)": [2.09, 2.11]}}, "dipole_of_the_free_adsorbate_debye": 0.0, "work_function_clean_and_covered_eV": [5.64, 2.31], "d_band_centre_of_the_clean_site_from_the_fermi_level_eV": {"Ti": 0.69}, "other_relaxed_structures": [{"binding": "No atom of it is within bonding distance of the surface, and it has no ordinary hydrogen bond.", "energy_from_the_same_zero_eV": -0.62}], "structure": {"about": "In Å, from the slab's nearest atom, with z along the outward normal.", "cell_ang": [[10.347, 0.0, 0.0], [-5.174, 8.961, 0.0], [0.0, 0.0, 30.0]], "adsorbate": ["Ru -1.68 -3.09 3.55", "C -3.64 -3.67 2.70", "C -3.83 -2.99 3.94", "C -3.19 -3.77 4.95", "C -2.60 -4.91 4.34", "C -2.88 -4.86 2.94", "H -4.13 -3.38 1.77", "H -4.37 -2.07 4.08", "H -3.13 -3.52 6.00", "H -2.04 -5.69 4.84", "H -2.62 -5.61 2.21", "C -0.79 -1.12 3.91", "C -0.26 -1.62 2.68", "C 0.46 -2.83 2.96", "C 0.36 -3.08 4.36", "C -0.40 -2.02 4.94", "H -1.37 -0.22 4.02", "H -0.27 -1.07 1.75", "H 1.01 -3.42 2.25", "H 0.78 -3.92 4.88", "H -0.67 -1.93 5.99"], "nearest_atoms_of_the_slab": ["O 0.00 0.00 0.00", "O -5.18 -2.99 0.00", "O -2.57 -4.46 0.09", "O -0.03 -2.99 0.10", "Ti -1.73 -2.99 0.72", "O -2.58 -1.50 0.15", "O -2.60 -7.47 -0.01", "O 2.58 -4.48 -0.01", "Ti -4.29 -4.45 -1.06", "Ti 0.82 -1.49 -1.06", "Ti -1.71 -0.03 -1.04", "O -5.18 -5.98 -0.01", "O 2.58 -1.50 -0.01", "Ti -4.29 -1.52 -1.04", "Ti -1.70 -5.94 -1.05", "O -0.01 -5.97 0.00", "Ti 0.82 -4.48 -1.05", "Ti 0.86 1.50 -0.88", "Ti -6.89 -2.97 -0.89", "O -2.59 1.50 -0.01", "N -0.84 -1.45 -2.24", "N -3.51 -2.98 -2.24", "N -0.84 -4.53 -2.24"]}}, "as_the_other_functionals_relaxed_it": {"rev-vdW-DF2": {"lattice_longer_by_percent": 0.1, "bond_from_its_Ru_to_Ti_ang": 2.84}, "vdW-DF2": {"lattice_longer_by_percent": 2.5, "bond_from_its_Ru_to_Ti_ang": 2.92}}, "orbital_levels_from_the_vacuum_eV": {"about": "An empty level within 1.2 eV of the vacuum is left out.", "r²SCAN+rVV10": {"free_adsorbate": {"highest_filled": -4.82}}}, "runs_below": "They are those on the slab with its adsorbate, and any that ran out of memory. The references' had like inputs, and are left out with their warnings. The first steps were stopped after six on purpose, which the DFT code can call a failure.", "run_times": ["relaxations with a learned potential, and not DFT (129 atoms): 48 s on one shared H100.", "search for poses with the learned potential PET-MAD-S 1.6.0 and D3, 2 runs (129 atoms): 1,557 to 1,893 s each on 16 vCPUs (AMD EPYC).", "r²SCAN+rVV10 first steps from several poses in the DFT code, 4 runs (129 atoms): 613 to 1,338 s each on 8 vCPUs (AMD EPYC).", "r²SCAN+rVV10 relaxation, 4 runs (129 atoms): 99 to 715 s each on 8 vCPUs (AMD EPYC).", "r²SCAN+rVV10 single point (129 atoms): 1,324 s on 16 vCPUs (AMD EPYC).", "r²SCAN+rVV10 single point (129 atoms): 896 s on 8 vCPUs (AMD EPYC).", "run in the DFT code that needed more memory: 558 s on 8 vCPUs (AMD EPYC).", "rev-vdW-DF2 relaxation (129 atoms): 794 s on 8 vCPUs (AMD EPYC).", "rev-vdW-DF2 single point (129 atoms): 163 s on 8 vCPUs (AMD EPYC).", "vdW-DF2 relaxation (129 atoms): 825 s on 8 vCPUs (Intel Xeon).", "vdW-DF2 single point (129 atoms): 205 s on 8 vCPUs (AMD EPYC)."]}